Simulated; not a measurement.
{"formula": "KNa3Pa2Se6", "space_group": "C2/m", "property": "magnetic ground state among collinear orders", "method": {"name": "r²SCAN+rVV10", "program": "dft", "known_error": "On compounds of Ce, Yb and the actinides in our tests, it told rightly whether a magnet has a net moment or is an antiferromagnet in 29 of 41, and gave moments to 30 of 43 that have no magnetic order. Its competing phases and elements may have used any of our builds. Put on one zero, their energies agreed within 0.13 meV per atom in nine of ten, but about one magnetic run in fifty ended in another state."}, "notes": ["The moments are spins alone, and a site's is that within a sphere whose radius is about 0.4 of its atom's shortest bond.", "The values with spin–orbit coupling rest on a further run, with no atom moved and the spins started along c. All the others leave it out.", "Few compounds of Pa have been made, so a missing competing phase is likelier than usual.", "A partly filled 5f shell has several states in r²SCAN, and a calculation can end in one that is up to 0.1 eV per atom above the lowest, with another gap and another ranking of the magnetic orders.", "The moments on protactinium are the spins alone, without the orbital moment, which opposes the spin and is usually as large or larger. The real moments on protactinium, and their order, may be quite different, or they may vanish.", "The fillings of the 5f orbitals in these states weren't compared, so some of the difference between them may not be a coupling of the spins.", "r²SCAN puts the filled 5f levels of protactinium too high and the empty ones too low, so the real gap may be much wider than r²SCAN's.", "With spin–orbit coupling a gap in r²SCAN+rVV10 is usually too narrow, so it needn't be nearer the real one than the gap without."], "caution": "Some of these results are doubtful; see the notes after them.", "values": {"magnetic_order": "antiferromagnetic", "kind_of_order_is_decided_in_this_method": true, "net_moment_μB_per_formula_unit": 0.0, "site_moments_μB": {"Pa": [0.94, -0.94]}, "with_spin_orbit": {"sizes_of_spin_moments_μB": {"Pa": 0.86}}, "without_it_on_the_same_k_points": {"sizes_of_spin_moments_μB": {"Pa": 0.94}}, "list_of_orders": [{"order": "the ground state's order (spins opposed in all of the Pa–Pa pairs at 4.16 Å, none at 7.18 Å and 1/3 at 7.41 Å)", "energy_meV_per_magnetic_atom": -58}, {"order": "spins opposed in all of the Pa–Pa pairs at 4.16 Å, none at 7.18 Å and 2/3 at 7.41 Å", "energy_meV_per_magnetic_atom": -58}, {"order": "spins opposed in all of the Pa–Pa pairs at 4.16 Å, all at 7.18 Å and 1/3 at 7.41 Å", "energy_meV_per_magnetic_atom": -57}, {"order": "spins opposed in all of the Pa–Pa pairs at 4.16 Å, all at 7.18 Å and 2/3 at 7.41 Å", "energy_meV_per_magnetic_atom": -57}, {"order": "parallel spins", "energy_meV_per_magnetic_atom": 0}]}, "structure": {"cell": {"a": 18.273, "b": 4.257, "c": 8.649, "beta": 101.44}, "sites": [["K", "2a", 0, 0, 0], ["Na", "2c", 0, 0, 0.5], ["Na", "4i", 0.3439, 0, 0.1676], ["Pa", "4i", 0.3374, 0, 0.6709], ["Se", "4i", 0.1724, 0, 0.5685], ["Se", "4i", 0.1779, 0, 0.1135], ["Se", "4i", 0.4889, 0, 0.7258]], "relaxed_in": "r²SCAN+rVV10", "starting_structure": "a calculated one from the Alexandria database"}, "ground_state": {"method": "r²SCAN+rVV10", "program": "dft", "energy_above_hull_meV_per_atom": 60}, "notes_on_the_results": {"notes": ["By their coarse meshes of k-points, the list's energies can be several meV off.", "Spins are opposed in all of the Pa–Pa pairs at 4.26 Å and in half at 4.44 Å. The spins form (110) layers 1.4 to 2.8 Å apart, two up and two down.", "This is the lowest state found from 13 collinear starts. The list's distances and energies, per Pa, are from rougher runs with fewer k-points, on the structure relaxed from parallel spins. With the two compared states relaxed and with the full k-points, this state lies 83 meV per Pa below parallel spins. The list leaves out further states, from −0.3 up. In the list, the state at 0 is a metal.", "The ground state's band edges weren't searched for again with spin–orbit coupling, so its gap with that may be too wide."]}}